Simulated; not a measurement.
{"property": "binding of a point defect to a dislocation", "host": "AlAs", "host_structure": "zinc-blende", "dislocation": "30° Shockley partial", "burgers_vector": "1/6⟨112⟩, 2.32 Å long", "line": "⟨110⟩", "glide_plane": "{111}", "core": "As core", "form": "glide set, with its core atoms paired along the line", "defect": "interstitial F", "series": ["Interstitials at the 30° Shockley partial (As core) in AlAs, by defect", "Interstitial F at the dislocations of AlAs, by dislocation"], "definition": "The defect's energy in the perfect crystal less that at its best place found at the core, each over the same cell without it, so that a positive value means attraction. The defect is defined by the atoms added and removed, and may take any shape. The main value has the Fermi level at the middle of each method's own gap, and on each side the charge that HSE06 makes stable there, among those found. The cores' own bands keep their filling.", "cell": "A periodic cell of 576 atoms, 16.1 Å long along the line, has two straight dislocations of opposite sign, joined by a ribbon of intrinsic stacking fault. Each lies 19 Å from the nearest other, and the cell was strained to cancel its mean stress, except along the line. The two cores are chemically unlike, and can carry opposite charges, which shifts each one's electrostatic potential. One dislocation takes the defect.", "method": "Plane-wave PAW DFT in our DFT code, at 0 K, with no vibrations or spin–orbit coupling. Every run has a cutoff of 330 eV (the middle of its fade, and below the program's default for many elements), with our DFT code's larger frozen core for As, and Gaussian smearing of 0.01 eV. r²SCAN relaxed the structures, at its own lattice. The values in HSE06 and a dielectric-dependent r²SCAN hybrid (12.1% exact exchange, which is 1/ε∞ in r²SCAN) are single points on those. Each supercell's energy follows our DFT code's search for lower electronic states, magnetic ones included. The reference is a perfect supercell of 576 atoms with the same length along the line. Forces are under 0.02 eV/Å, at the k-point (¼, ¼, ¼). Charged cells have Kumagai and Oba's correction, with r²SCAN's static permittivity (a mean of 10.3), and the two cells are aligned by the potential at the atoms farthest from the cores. A charge counts only where our own test finds its carriers bound to the defect, and not spread through the cell or along a core. A carrier that only a hybrid's own relaxation would trap is missed.", "search": "At the core the learned potential PET-MAD made 96 relaxations, from unlike hollows and other places and from random leaps. At each charge of the main search another learned potential relaxed 76 starts. DFT relaxed 19 structures: the lowest of those, and at other charges its own lowest and some with a bond opened. The perfect crystal was searched likewise, with 11 in DFT.", "known_errors": "This kind of calculation missed its small check against measurements. In Si, r²SCAN binds neutral O 44% and neutral B 90% more strongly than measured, and neutral Au 53% more weakly, though measurements average over sites. A weaker check of sites, mostly against images of nitride alloys, passed with 9 of 10: in eight cases in GaN, AlN and diamond (four from one experiment) r²SCAN puts the solute on the observed side of the core, as its size alone would, and in GaN it picks the dislocation that gathers more Al, but not the one that gathers more Mg. Binding energies in other hosts, and the charge levels, are unchecked. In 15 repeats, a cell with 1.8 times the atoms changed r²SCAN's binding by 0.025 eV (3%) on average, and by up to 0.08 eV (20%) for a charged dopant in GaAs. In 5, a longer line changed it by 0.016 eV (1%) on average. In 29 random cases, two searches from different seeds, one twice as wide and neither with exchanges of atoms, gave main values within 0.05 eV in 25. For a vacancy and an interstitial in SiC they differed by 0.6 and 0.7 eV (19 and 66%). In 6 cases the energy at some charge differed by over 0.1 eV, so the other charges and the levels are less sure. On 67 bindings in 14 semiconductors, r²SCAN in VASP differed by 0.024 eV (2%) on average, and at most by 0.18 eV (43%), for Cu in InP. That leaves out five in which VASP ended in another spin state, and those in which it gave no value. In 58 tests of r²SCAN, PBEsol and RPBE on small cells, these settings gave forces within 0.5% of those at 600 eV with the default cores.", "doubts": ["A charged defect's binding here includes the electrostatic potential of a charged line, which depends on the distance to the other core, and in a real crystal on its screening."], "charge": {"at_the_core": -1, "in_the_perfect_crystal": -1}, "binding_energy_eV": {"r²SCAN": 1.14, "HSE06": 1.12, "dielectric-dependent r²SCAN hybrid": 1.15}, "agreement": "All find attraction. They span 0.03 eV, or 3% of their mean size.", "by_charge": {"+3": {"r²SCAN at the core": "not calculated", "r²SCAN in the perfect crystal": "leaves holes in a band"}, "+1": {"r²SCAN at the core": "changes the other dislocation's bonds, probably by passing carriers to it", "r²SCAN in the perfect crystal": "1 Al + 1 As at 1.75–1.94 Å, 0.0 μB"}, "0": {"r²SCAN at the core": "leaves holes in a band", "r²SCAN in the perfect crystal": "2 Al at 1.94 Å, 0.8 μB"}, "−1": {"r²SCAN at the core": "1 Al at 1.75 Å, 0.0 μB", "r²SCAN in the perfect crystal": "2 Al at 1.95–1.96 Å, 0.0 μB", "binding_eV": {"r²SCAN": 1.14, "HSE06": 1.12}}, "−2": {"r²SCAN at the core": "1 Al at 1.73 Å, 1.0 μB, but not stable while the clean core is neutral, so the core itself may hold these carriers", "r²SCAN in the perfect crystal": "not calculated"}, "−3": {"r²SCAN at the core": "1 Al at 1.73 Å, 0.0 μB, but not stable while the clean core is neutral, so the core itself may hold these carriers", "r²SCAN in the perfect crystal": "not calculated"}}, "charge_levels": {"about": "Transitions between the charges that count, in eV above the perfect crystal's valence edge, so with no shallow, hydrogen-like ones. HSE06 has only the charges that r²SCAN makes stable, or nearly so, in or near its gap, at the core or in the crystal. The core's are given only within the window in which the clean core stays neutral, as judged by the clean array's bands and by opening a bond to trap two carriers.", "r²SCAN": {"crystal's_gap": 1.81, "in_the_perfect_crystal": {"+1/−1": 0.14}, "window": [0.69, 1.05], "at_the_core": "none found", "binding_eV_with_the_Fermi_level_at_the_window's_ends": [1.14, 1.14]}, "HSE06": {"crystal's_gap": 2.09, "in_the_perfect_crystal": {"+1/−1": 0.42}, "window": [0.68, 1.34], "at_the_core": "none found", "binding_eV_with_the_Fermi_level_at_the_window's_ends": [1.12, 1.12]}}, "by_place": {"about": "r²SCAN's binding at each unlike place that it relaxed, with the charge −1 there and in the perfect crystal.", "columns": ["x from the core's middle (Å)", "y", "the clean site's volume (% over the crystal's)", "nearest atoms", "binding (eV)"], "rows": [[0.2, -0.3, 5.4, "1 Al at 1.75 Å", 1.14], [-0.7, -1.9, 2.2, "1 Al at 1.77 Å", 0.65], [-0.9, 0.5, 5.0, "1 Al at 1.79 Å", 0.52], [-4.4, 0.8, 0.3, "2 Al at 1.82–1.97 Å", 0.47], [-0.2, 0.2, 3.1, "2 Al at 1.76–2.00 Å", 0.18]]}, "structures_in_r²SCAN": {"about": "Of the main states. Atoms are given in Å from the guest, with z along the line, and at the core y normal to {111}. The crystal's nearest neighbours are 2.46 Å apart. An interstitial's clean site is the six nearest atoms of the clean cell. A Löwdin charge depends on its basis, and suits only a comparison of the two places.", "clean_core": {"period_ang": 8.03, "in_8.03_ang_of_line": {"rings_of_3_4_5_or_7_atoms": {"5": 3}, "atoms_without_their_four_usual_neighbours": {"As bonded to 3 Al and 1 As": 2}}, "shortest_and_longest_bonds_ang": {"Al–As": [2.41, 2.55], "As–As": [2.53, 2.53]}, "least_and_greatest_bond_angle_deg": [91, 125]}, "at_the_core": {"ang_from_the_core's_middle": 0.3, "side": "level with its middle", "clean_site's_Voronoi_volume_percent_over_the_crystal's": 5.4, "electron's_potential_energy_at_the_clean_site_over_the_far_atoms'_eV": -0.51, "nearest_atoms": "1 Al at 1.75 Å", "host_atoms_that_moved_over_0.3_bonds": 0, "Lowdin_charge_e": -0.55, "moment_added_to_the_cell_muB": 0.0, "charge_correction_eV": 0.07, "atoms": ["F 0.00 0.00 0.00", "Al 1.32 0.31 1.11", "As -0.49 -0.64 2.66", "As 2.92 -0.45 -0.66", "As -0.32 -0.63 -3.03", "Al -2.38 0.38 -1.97", "As 1.44 2.78 0.90", "Al 1.89 0.35 -2.74", "Al -2.62 0.38 2.23", "As -3.53 -0.46 0.07", "Al -0.44 -3.00 1.91", "As 0.70 -3.65 -0.23", "Al 0.25 3.57 -1.17", "As -2.12 2.80 -1.51", "Al -0.37 -3.02 -2.35", "Al 3.02 -2.89 -0.49", "As 2.90 -0.47 3.17", "As -2.19 2.81 2.53"]}, "in_the_perfect_crystal": {"nearest_atoms": "2 Al at 1.95–1.96 Å", "host_atoms_that_moved_over_0.3_bonds": 0, "Lowdin_charge_e": -0.5, "moment_added_to_the_cell_muB": 0.0, "charge_correction_eV": 0.07, "atoms": ["F 0.00 0.00 0.00", "Al -1.77 -0.81 0.00", "Al 0.18 1.95 0.00", "Al 1.38 -0.98 -2.01", "Al 1.38 -0.98 2.01", "As -2.27 1.60 0.00", "As -0.92 -1.85 -2.08", "As -0.92 -1.85 2.08", "As 1.44 1.49 -2.08", "As 1.44 1.49 2.08", "As 2.57 -1.81 0.00"]}}, "run_times": ["r²SCAN relaxation of the host alone in the dipole's cell, with a search for lower electronic states, in our DFT code (576 atoms): 28 s on one H100.", "a search of a defect's sites and shapes, with the learned potential PET-MAD, 2 runs (576 atoms): 292 to 365 s each on 16 vCPUs (AMD EPYC, Intel Xeon).", "r²SCAN relaxation of the defect in the dipole's cell, with a search for lower electronic states, in our DFT code, 19 runs (577 atoms): 29 to 82 s each on one H100.", "relaxations with a learned potential, and not DFT, 10 runs (577 atoms): 5 to 17 s each on one shared H100.", "r²SCAN relaxation of the host after the guest has left, in the dipole's cell, with a search for lower electronic states, in our DFT code, 2 runs (576 atoms): 45 to 46 s each on one H100.", "HSE06 single point of the defect in the dipole's cell, with a search for lower electronic states, in our DFT code, 2 runs (577 atoms): 53 to 57 s each on one H100.", "HSE06 single point of the host alone in the dipole's cell, with a search for lower electronic states, in our DFT code (576 atoms): 48 s on one H100.", "r²SCAN relaxation of carriers that the clean core traps, in the dipole's cell, with a search for lower electronic states, in our DFT code, 2 runs (576 atoms): 32 to 42 s each on one H100.", "HSE06 single point of carriers that the clean core traps, in the dipole's cell, with a search for lower electronic states, in our DFT code (576 atoms): 60 s on one H100.", "dielectric-dependent r²SCAN hybrid single point of the defect in the dipole's cell, with a search for lower electronic states, in our DFT code (577 atoms): 78 s on one H100.", "dielectric-dependent r²SCAN hybrid single point of the host alone in the dipole's cell, with a search for lower electronic states, in our DFT code (576 atoms): 67 s on one H100.", "r²SCAN relaxation of the host alone in the perfect supercell, with a search for lower electronic states, in our DFT code (576 atoms): 24 s on one H100.", "r²SCAN relaxation of the defect in the perfect supercell, with a search for lower electronic states, in our DFT code, 11 runs (577 atoms): 28 to 75 s each on one H100.", "HSE06 single point of the defect in the perfect supercell, with a search for lower electronic states, in our DFT code, 3 runs (577 atoms): 49 to 57 s each on one H100.", "HSE06 single point of the host alone in the perfect supercell, with a search for lower electronic states, in our DFT code (576 atoms): 50 s on one H100.", "dielectric-dependent r²SCAN hybrid single point of the defect in the perfect supercell, with a search for lower electronic states, in our DFT code (577 atoms): 71 s on one H100.", "dielectric-dependent r²SCAN hybrid single point of the host alone in the perfect supercell, with a search for lower electronic states, in our DFT code (576 atoms): 72 s on one H100."]}